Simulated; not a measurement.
{"formula": "Cr2AlB2", "space_group": "Cmmm", "property": "orbital make-up of the electronic states", "method": {"name": "r²SCAN, with Löwdin's projections of the states", "program": "our DFT code", "known_error": "In our tests on 61 crystals, our DFT code and VASP agreed within 0.05 eV on a centre and 1 point on a share nine times in ten, but another choice of orbitals often changes a share by 10 to 60% of itself, and typically moves a centre by 0.1 eV, or by 0.3 for an early metal's d and 0.7 for a metal's p."}, "notes": ["Our DFT code projects the states on free atoms' orbitals, made orthogonal by Löwdin's method, and our own script averages over energy, so counts and shares are approximate.", "A shell's centre is the mean energy of the middle 80% of its filled states, over all its element's atoms, and its marks are the means around their 10% and 90% points. Its count includes its share of the bonds, so a formally empty shell has one too.", "Energies are from the Fermi level, and states are counted down to −17 eV. A shell may have gaps between its marks, so its centre is a mean and needn't be a level. Weight in a distant band can pull a mark far out, and the centre too.", "Densities of states are of both spins, and are converged to about 5%, except beside narrow peaks and in dips. Those at the Fermi level are averaged over about 0.1 eV, so beside a steep edge they take in its tail.", "The rest of the states lies in shells that aren't named, such as most elements' outer s, or in no orbital, as between the atoms. Most metals' empty p shells aren't projected on, so their neighbours' counts and shares take in part of that weight.", "The remaining notes are on the crystal's structure and ground state.", "r²SCAN can give a metal moments that are too large, or that the real one lacks, and can choose the wrong order."], "structure": {"cell": {"a": 2.921, "b": 11.011, "c": 2.929}, "sites": [["Cr", "4i", 0, 0.1478, 0], ["Al", "2c", 0.5, 0, 0.5], ["B", "4j", 0, 0.2944, 0.5]], "relaxed_in": "r²SCAN", "starting_structure": "a calculated one from the Materials Project"}, "values": {"filled_shells": {"Cr 3d": {"electrons_per_atom": 5.3, "centre_eV": -2.36, "lower_mark_eV": -6.2, "upper_mark_eV": -0.4}, "Al 3p": {"electrons_per_atom": 2.0, "centre_eV": -4.32, "lower_mark_eV": -9.0, "upper_mark_eV": -1.9}, "B 2p": {"electrons_per_atom": 2.5, "centre_eV": -5.34, "lower_mark_eV": -9.8, "upper_mark_eV": -2.3}}, "states_at_the_fermi_level_per_eV_per_atom": 0.13, "mean_states_per_eV_per_atom_in_ranges_from_the_fermi_level": {"−1.5 to 0 eV": 0.62, "−0.3 to 0 eV": 0.52, "0 to 0.3 eV": 0.11, "0 to 1.5 eV": 0.49}, "shares_at_the_fermi_level_percent": {"Cr 3d": 88, "B 2p": 6, "Al 3p": 2, "the rest": 3}, "states_at_the_fermi_level_per_eV_per_atom_of_its_element": {"Cr 3d": 0.29, "Al 3p": 0.016, "B 2p": 0.021}}, "ground_state": {"method": "r²SCAN", "program": "our DFT code", "energy_above_hull_meV_per_atom": 0, "magnetic_order": "antiferromagnetic"}, "notes_on_the_results": {"notes": ["Within 1.5 eV of the Fermi level the density of states, per eV and atom and averaged over about 0.1 eV, is highest (1.05) at +1.30 eV. Within 1.5 eV of the Fermi level it is lowest (0.11) at +0.10 eV."]}, "run_times": {"this_property": ["Our DFT code, r²SCAN single point with density of states (20 atoms, 7×7×7 k-mesh, 13×13×13 k-mesh for the density of states, spin-polarised): 3.4 min on 16 vCPUs (Intel Xeon)."]}}